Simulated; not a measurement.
{"formula": "K4Be3O5", "space_group": "C2/c", "property": "lattice thermal conductivity", "of": {"temperature_K": 600}, "method": {"name": "the phonons' Boltzmann equation with three-phonon, four-phonon and isotope scattering, and wave-like tunnelling between branches, on forces from r²SCAN", "program": "The DFT code, phono3py 4.13 and FourPhonon 1.3, with our own scripts for the force constants", "known_error": "In our tests near 300 K, some in PBEsol, crystals that were too anharmonic for this method or had imaginary modes came out at 0.3 to 4 times the measured value."}, "notes": ["The crystal is taken as perfectly ordered, and any mixing of its elements on one kind of site, as in a solid solution, would usually lower the conductivity, and greatly if their masses differ widely.", "An element's sites are numbered in the order in which the structure lists them.", "Wavevectors q are in the reciprocal axes of the conventional cell.", "The remaining notes are on the crystal's structure and ground state.", "The gap in r²SCAN is typically 20 to 30% too narrow, by our tests."], "caution": "Some of these results are doubtful; see the notes after them.", "structure": {"cell": {"a": 10.28, "b": 7.214, "c": 10.733, "beta": 118.1}, "sites": [["K", "8f", 0.1659, 0.107, 0.0937], ["K", "8f", 0.1726, 0.4203, 0.5767], ["Be", "4e", 0, 0.2314, 0.25], ["Be", "4e", 0, 0.5197, 0.25], ["Be", "4e", 0, 0.8096, 0.25], ["O", "4e", 0, 0.021, 0.25], ["O", "8f", 0.052, 0.324, 0.8783], ["O", "8f", 0.1274, 0.3609, 0.2672]], "relaxed_in": "r²SCAN", "starting_structure": "a calculated one from the Materials Project"}, "values": {"conductivity_W_per_m_K": null}, "ground_state": {"method": "r²SCAN", "program": "dft", "energy_above_hull_meV_per_atom": 0, "magnetic_order": "none"}, "notes_on_the_results": {"notes": ["The conductivity isn't settled, since at 600 K the calculated widths of its phonons are on average 16.4% of their frequencies, counting none as over 100%, and we trust this perturbation theory only up to 8%. Without four-phonon scattering, whose calculated rates are unsure once they are so high, the mean width would be 8.2%. The fitted force constants give no imaginary phonon.", "The solution itself came to 1.16 W/(m K), as a mean over directions. That and the figures below may be far off, and count as no values. In our tests, crystals that were too anharmonic mostly came out at 0.4 to 0.9 times their measured conductivities, but CuI at 4 times. The force constants were fitted to the forces in 70 randomly displaced supercells, with Born charges found by perturbation theory with r²SCAN.", "By direction, the solution came to 0.64 W/(m K) along a, 2.18 along b and 0.68 along c, and its principal values are 0.62, 0.68 and 2.18. The lowest lies 7° from the normal to b and c.", "The heat capacity is 2.55 MJ/(m³ K). In displacements as large as classical thermal motion's, the cubic forces are 25% of the harmonic ones. The strongest bonds set that figure, which says little of a loosely held atom. Over all the modes, most of which carry little heat, the phonons' widths are on average 16.4% of their frequencies, and would be 8.2% without four-phonon scattering. Four-phonon collisions make 26% of the scattering of those that carry the heat.", "Half of the heat is carried by phonons below 301 cm⁻¹, and nine tenths below 469, in a spectrum that reaches 1197 and whose widest gap runs from 984 to 1051. Half is carried by free paths of over 1.4 nm, in modes that hold 2.3% of the heat capacity. Half is carried by phonons that are faster than 4.9 km/s, and half by those that live longer than 0.19 ps. These medians follow whichever modes still carry the heat, so more scattering can raise them. Those figures are of the mean over directions. In the worst one, half of the heat is carried by modes that hold 0.21% of the heat capacity, and the carriers' velocities have a median component that way of 2.0 km/s, and their lifetimes a median of 1.5 ps. In the best, those are 1.9%, 7.6 km/s and 0.17 ps.", "By frequency, in steps of 100 cm⁻¹ from zero, the shares of the heat are 26, 7, 16, 27, 15, 4 and 2%, with 4% above 700. By branch, counted from the lowest at each wavevector, the first 6 carry 9, 9, 5, 1, 0 and 1%, and the other 66 together 75%.", "These are the 8 modes with the largest shares of the heat on this mesh of 250 wavevectors, each with its number of equivalent wavevectors, its frequency, speed and lifetime, and their joint share: branch 3 at q = (1/5, 0, −1/5), ×2, 38 cm⁻¹, 5.0 km/s, 2.7 ps, 1.7%; branch 3 at q = (0, 0, 1/5), ×2, 38 cm⁻¹, 5.2 km/s, 2.0 ps, 1.3%; branch 3 at q = (1/5, 0, 0), ×2, 38 cm⁻¹, 5.1 km/s, 2.0 ps, 1.3%; branch 1 at q = (0, 0, 1/5), ×2, 19 cm⁻¹, 2.7 km/s, 7.0 ps, 1.3%; branch 2 at q = (1/5, 1/5, −1/5), ×4, 43 cm⁻¹, 3.9 km/s, 1.5 ps, 1.2%; branch 2 at q = (0, 1/5, 1/5), ×4, 43 cm⁻¹, 3.5 km/s, 1.6 ps, 1.1%; branch 2 at q = (1/5, 0, 0), ×2, 24 cm⁻¹, 3.1 km/s, 4.4 ps, 1.1%; branch 2 at q = (1/5, 0, −1/5), ×2, 21 cm⁻¹, 2.8 km/s, 5.3 ps, 1.0%. The modes nearest Γ also stand for the longer waves that the mesh misses, so their shares, and those of the lowest frequencies, depend on the mesh. The four-phonon rates are sampled at random, so the lifetime and share of a mode that is scattered mostly that way can be far off.", "It would be 26% higher without four-phonon scattering, the same with one isotope of each element, and the same by relaxation times, which treat every collision as resisting the flow. Tunnelling between modes gives 48% of it, or 0.56 W/(m K), which is left out of the shares of the heat above. Our own correction for the longest sound waves, which phono3py's mesh samples poorly, gives 3% of the conductivity. In grains of 100 nm, whose walls scatter every phonon, it is 1.14 W/(m K), or 98% as much. That includes 0.56 W/(m K) of tunnelling, which was calculated again with the walls' scattering added to the modes' widths. Of the heat in those grains, tunnelling aside, half is carried below 306 cm⁻¹ and nine tenths below 469, and the lowest three branches carry 21%. With tunnelling, the conductivity within such a grain is 0.62 W/(m K) along a, 2.16 along b and 0.66 along c. Tunnelling isn't calculated again for the mean values without four-phonon scattering and with one isotope of each element, but is held at 0.56 W/(m K).", "By the fitted force constants, the lowest optical mode at Γ is 67 cm⁻¹, with 99% of its kinetic energy on K (65% on K1 and 34% on K2); and the lowest mode of the waves that double the cell, at q = (0, 0, 1/2), is 41 cm⁻¹, with 75% of its kinetic energy on K (39% on K1 and 36% on K2) and 19% on O. A mode can be low because its atoms are heavy, so these shares needn't show which atom is held most loosely.", "At 600 K its phonons are strongly damped. Heat then also shifts their frequencies, which is left out, and can change the value by a third or more. The widths and the four-phonon share may be too high, and the conductivity too low, since the crystal has stiff bonds, with phonons up to 1197 cm⁻¹, and where such bonds swing, as in a molecular ion, this method can overstate four-phonon scattering.", "A separate calculation of its harmonic spectrum, by frozen waves, found no imaginary mode at its own wavevectors."]}, "run_times": {"this_property": ["Drawing of randomly displaced supercells: 2 s on 4 vCPUs (AMD EPYC).", "r²SCAN single point, 72 runs: from 7 s (72 atoms, 4 k-points) to 23 s (120 atoms, 6 k-points) on 16 vCPUs (AMD EPYC), summing to 15 min.", "r²SCAN single point, 2 runs (72 atoms, 2 k-points): 13 to 14 s each on 4 vCPUs (AMD EPYC).", "r²SCAN DFPT permittivity and Born charges with their ground state (24 atoms, 40 k-points, further k-points of its own for the field's response): 30 s on 4 vCPUs (Intel Xeon 6975P-C).", "phono3py and FourPhonon, phonon Boltzmann transport with three-phonon scattering and randomly sampled four-phonon processes, after a fit of force constants to given forces (24 atoms, 250 three-phonon q-points): 7.4 min on 16 vCPUs (AMD EPYC).", "Together these used 5.9 vCPU-hours."]}}